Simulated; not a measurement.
{"formula": "InPuOTe2", "space_group": "P4/nmm", "property": "band gap", "method": {"name": "HSE06, without phonons or spin–orbit coupling", "program": "dft", "known_error": "In our tests HSE06 left no gap in two magnets that are measured to have one of about 1 eV or more."}, "notes": ["The calculation keeps the crystal's symmetry, so it could miss a gap that needs orbitals or charges to order, or atoms to pair.", "The remaining notes are on the crystal's structure and ground state.", "A partly filled 5f shell has several states in r²SCAN, and a calculation can end in one that is up to 0.1 eV per atom above the lowest, with another gap and another ranking of the magnetic orders. In our tests, r²SCAN's volumes for metals with moments on plutonium ran from 6% too small to 10% too large.", "The ground state's moments on plutonium are the spins alone, without the orbital moments that spin–orbit coupling brings. The real moments on plutonium, and their order, may be quite different, and in many such metals they vanish.", "DFT can miss strong correlation in the 5f bands of plutonium, so the real states at the Fermi level may be quite different.", "r²SCAN+rVV10 can give a metal moments that are too large, or that the real one lacks, and can choose the wrong order."], "caution": "Some of these results are doubtful; see the notes after them.", "structure": {"origin_choice": 2, "cell": {"a": 4.01, "c": 16.236}, "sites": [["In", "2c", 0.25, 0.25, 0.3516], ["Pu", "2c", 0.25, 0.25, 0.9262], ["O", "2a", 0.75, 0.25, 0], ["Te", "2c", 0.25, 0.25, 0.1759], ["Te", "2c", 0.25, 0.25, 0.5966]], "relaxed_in": "r²SCAN+rVV10", "starting_structure": "a calculated one from the Alexandria database"}, "values": {"band_gap_eV": 0.0}, "ground_state": {"method": "r²SCAN+rVV10", "program": "dft", "energy_above_hull_meV_per_atom": 22, "band_gap_eV": 0.0, "band_gap_with_spin_orbit_eV": 0.0, "magnetic_order": "ferromagnetic", "kind_of_order_is_decided_in_this_method": false}, "notes_on_the_results": {"notes": ["Neither spin has a gap at the Fermi level in HSE06.", "HSE06's state is the lower of two that were found with the d or f orbitals filled differently, by 1 meV per atom.", "The remaining notes are on the crystal's structure and ground state.", "The magnetic order is undecided, since an order that lay near or below parallel spins in rougher runs has no final run on this structure.", "A distortion to a lower symmetry shifts atoms by up to 0.02 Å, which is averaged out in the structure that is given."]}, "run_times": {"this_property": ["HSE06 single point with band energies, 2 runs (40 atoms, 4 k-points, bands at 13 k-points, spin-polarised): 64 min to 2.0 h each on 32 vCPUs (Intel Xeon).", "PBEsol+U single point, 3 runs (40 atoms, 4 k-points, spin-polarised): 3.6 to 7.7 min each on 4 vCPUs (Intel Xeon), summing to 16 min.", "PBEsol+U single point (40 atoms, 4 k-points, spin-polarised): 16 min on 16 vCPUs (Intel Xeon).", "PBEsol+U search for the lowest filling of the orbitals (40 atoms, 4 k-points, spin-polarised, light settings): 18 min on 16 vCPUs (Intel Xeon).", "Together these used 107 vCPU-hours."]}}